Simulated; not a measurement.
{"material": "amorphous SiO₂/largely crystalline HfO₂ with an oxide layer of 50% Nb and 50% Sn", "family": "dipole layers between amorphous silica and largely crystalline hafnia", "design": {"dopant": "Sn", "codopant": "Nb", "share": 50}, "added_cations_1e14_per_cm2": {"Nb": 3.63, "Sn": 3.63}, "method": "Learned potentials made this structure. NEP89 quenched the two films, and PET-MAD relaxed them, and then, with every mass set to 25 u, melted the middle of the stack at 5000 K, held it at 3200 K for 4.5 ps, cooled it to 1400 K in 9 ps and then to 100 K, and relaxed it. r²SCAN at 500 eV (PAW, Γ point, dipole correction) then relaxed it for up to 12 steps, towards 0.12 eV/Å. Atoms tagged 0 stayed where the potentials put them, and those tagged 2 moved as one body. The undoped stacks' and crystalline oxides' values were calculated beforehand in the DFT code, with the same PAW files. A threshold shift is the vacuum step of a blank, which is the same stack with a layer of HfO₂, less this stack's.", "check_against_measurements": "This method missed its check: for six elements, differences between mean shifts were 0.32 V off, where 0.25 was allowed and predicting no change gives 0.44. That supports a large change's direction, and not its size. The other quantities are unchecked. No measured shift was compared for Nb. No measured shift was compared for Sn.", "limits": "There is no silicon channel, gate metal or fixed charge, and the layer was put at the interface by hand. The potentials have no explicit long-range electrostatics. PET-MAD's energies favour large dipoles more than r²SCAN's do, so it probably exaggerates differences between layers. The slab's free faces can set its gap. The melt's height is fixed by an assumed volume for each oxide, which the added thickness mostly repeats.", "note": "This is one small glass. Its step scatters from glass to glass by 0.6 to 1.2 V, depending on the layer, so only the mean of many is a prediction. A state's shares are as the DFT code divides it among the atoms, and another division would give other shares.", "zero_of_the_shifts": "The blank only adds HfO₂ to HfO₂, which should shift nothing, yet its vacuum step lies 0.26 ± 0.05 V from that of the stack with no layer, for an unknown cause. So the zero of these shifts is unsure by about that much, and those from the blank were mostly more negative than the measured ones. This layer's mean shift is negative from the blank and positive from the stack with no layer, so the calculation doesn't show which way it moves a threshold.", "threshold_shift_of_all_cells_V": {"mean": -0.095, "standard_error": 0.073, "cells": 119, "mean_from_the_stack_with_no_layer": 0.182}, "r2SCAN": {"vacuum_step_hafnia_less_silica_eV": -0.55, "slab_gap_eV": 2.54, "highest_filled_state_shares": {"Si": 0.0, "O": 0.96, "Hf": 0.04, "Nb": 0.0, "Sn": 0.0}, "lowest_empty_state_shares": {"Si": 0.03, "O": 0.54, "Hf": 0.02, "Nb": 0.09, "Sn": 0.32}, "threshold_shift_V": -0.411, "largest_force_left_eV_per_angstrom": 0.046, "dopants": {"Nb": {"effective_coordination_number": 4.17, "oxygen_bond_angstrom": 1.886, "share_of_its_oxygens_on_Si": 0.19, "share_of_its_oxygens_on_Hf": 0.75}, "Sn": {"effective_coordination_number": 4.68, "oxygen_bond_angstrom": 2.002, "share_of_its_oxygens_on_Si": 0.42, "share_of_its_oxygens_on_Hf": 0.63}}, "Si_O_Si_bridges": 42, "oxygens_on_one_Si": 12, "O_O_bonds": 0}, "structure_from_the_learned_potentials": {"cell_angstrom": [10.5, 10.5, 30.0], "elements": "Si O Si O O Si Si O Si O O O O Si O Si O O O O Si O Si O O Si Si Si O O O O Si O O Si O O O Si O O O Si O Si O O O O O O O Si Si O O O O O O O Si Si Si O Si O O Si O O Hf Hf Hf Hf Hf O O O Hf Hf O Hf Hf O O O O O O Hf O O O O O O Hf Hf O Hf O O O O O O Hf O O O Hf O Hf O Hf Hf O O O O O Hf O Hf O O O O O Hf Hf O Hf Hf O O O O O O O O O Nb O O O Nb O O O O O O Nb O O Sn O Sn Nb O Sn O Sn O O O", "tags": "11110010100100000000010111100001010100101010001010110011000111111111001122212222211122112112121211111212111212122212112122121212122112212111212211111111111111111111111111", "positions_angstrom": [[7.131, 4.765, 9.388], [2.942, 1.528, 12.469], [3.148, 0.97, 10.948], [10.09, 0.996, 12.485], [0.617, 8.298, 5.991], [5.634, 7.336, 8.671], [6.798, 0.798, 15.422], [6.863, 6.361, 9.121], [7.813, 8.041, 12.831], [8.092, 10.269, 8.067], [0.619, 5.64, 6.126], [4.868, 7.936, 9.945], [3.835, 1.949, 5.5], [0.667, 4.243, 6.956], [4.625, 6.351, 7.845], [8.202, 0.136, 6.472], [4.425, 3.103, 7.742], [7.179, 9.641, 5.661], [0.771, 4.534, 8.555], [8.822, 2.155, 8.701], [4.677, 1.736, 8.58], [6.1, 4.182, 10.555], [8.435, 2.931, 7.334], [10.279, 9.604, 10.545], [7.198, 4.812, 13.148], [3.711, 6.445, 13.04], [1.128, 6.069, 12.199], [1.352, 7.004, 6.587], [7.817, 1.752, 6.35], [5.42, 7.312, 5.499], [9.778, 3.491, 6.634], [1.743, 0.712, 10.198], [3.579, 0.453, 6.143], [6.196, 6.618, 18.484], [2.006, 3.444, 6.524], [3.651, 8.581, 10.768], [9.753, 10.49, 5.992], [1.272, 7.04, 8.22], [3.403, 7.744, 12.107], [5.799, 8.831, 6.065], [3.893, 5.454, 17.086], [2.869, 7.014, 6.038], [5.138, 3.072, 12.85], [7.788, 0.97, 9.115], [6.238, 1.427, 8.904], [0.658, 9.84, 6.488], [8.477, 4.648, 10.281], [2.009, 0.063, 5.934], [9.932, 6.623, 9.854], [0.725, 9.852, 8.097], [8.097, 0.561, 10.65], [8.661, 9.442, 12.668], [3.978, 0.544, 7.721], [3.627, 3.347, 6.346], [9.092, 5.919, 11.049], [2.25, 8.696, 9.953], [5.976, 8.555, 7.658], [4.214, 4.76, 5.747], [7.401, 4.099, 7.857], [8.064, 7.068, 11.561], [9.308, 6.09, 19.253], [4.032, 10.117, 11.139], [5.915, 4.398, 12.208], [0.818, 5.986, 9.324], [9.297, 10.419, 11.525], [0.718, 7.481, 12.922], [1.117, 9.812, 9.654], [4.851, 5.604, 12.306], [4.566, 9.791, 5.582], [4.319, 6.324, 6.242], [3.975, 1.98, 10.02], [1.726, 5.95, 10.674], [6.824, 4.395, 22.969], [9.412, 2.642, 24.068], [4.161, 9.644, 24.06], [0.065, 2.349, 20.337], [9.414, 9.642, 24.065], [8.265, 0.895, 24.493], [5.415, 6.143, 22.485], [2.694, 6.144, 22.68], [1.578, 4.395, 22.972], [7.499, 5.561, 15.069], [9.359, 3.414, 18.862], [7.867, 10.238, 19.639], [9.411, 6.141, 24.067], [5.456, 4.398, 24.444], [7.104, 7.556, 20.86], [1.283, 9.254, 17.969], [0.205, 7.897, 24.434], [4.023, 8.666, 17.031], [6.732, 1.058, 20.775], [1.578, 7.895, 22.964], [0.972, 7.792, 20.839], [8.264, 4.395, 24.496], [8.28, 4.267, 16.561], [0.204, 4.39, 24.442], [3.045, 3.285, 18.039], [3.032, 9.406, 19.846], [9.386, 7.1, 20.817], [9.99, 5.077, 17.677], [1.352, 5.802, 18.202], [6.827, 7.89, 22.966], [2.346, 5.512, 13.125], [2.691, 2.647, 22.684], [3.662, 10.147, 14.618], [1.424, 0.902, 20.847], [5.844, 4.623, 15.441], [0.166, 2.637, 22.486], [2.676, 4.757, 19.463], [7.946, 6.141, 22.674], [1.296, 4.136, 20.703], [5.412, 2.653, 22.484], [6.828, 0.895, 22.966], [2.691, 9.645, 22.672], [0.875, 9.593, 19.985], [5.454, 0.896, 24.433], [2.075, 9.656, 16.162], [4.815, 3.711, 16.754], [8.265, 7.888, 24.493], [6.774, 4.477, 20.848], [7.94, 2.646, 22.679], [3.014, 7.898, 24.491], [6.051, 3.394, 18.442], [4.162, 2.646, 24.07], [6.283, 2.02, 16.348], [1.575, 0.894, 22.966], [8.097, 8.664, 17.942], [3.014, 0.893, 24.491], [5.963, 0.874, 14.012], [0.163, 9.646, 22.48], [5.455, 7.895, 24.437], [2.89, 7.007, 17.543], [5.62, 2.74, 20.4], [3.014, 4.398, 24.501], [4.163, 6.145, 24.07], [5.618, 6.103, 20.345], [5.414, 9.64, 22.477], [8.379, 1.086, 15.194], [3.647, 6.587, 19.508], [1.14, 1.071, 15.512], [0.17, 6.14, 22.487], [9.321, 0.903, 20.396], [0.205, 0.89, 24.44], [7.937, 9.642, 22.684], [6.475, 7.256, 15.795], [4.256, 1.709, 13.831], [6.279, 8.4, 13.109], [8.525, 7.281, 14.081], [3.649, 2.623, 15.338], [6.475, 8.171, 17.516], [10.162, 5.322, 12.154], [5.849, 9.61, 18.832], [0.797, 1.662, 18.462], [0.654, 3.686, 16.605], [6.37, 9.806, 15.936], [9.399, 8.924, 20.054], [4.058, 10.348, 18.75], [1.764, 7.582, 15.88], [4.272, 1.426, 19.643], [10.048, 0.555, 14.384], [9.59, 6.179, 15.994], [7.817, 2.714, 17.706], [1.715, 2.278, 17.057], [4.303, 4.322, 20.491], [5.117, 8.692, 14.712], [8.045, 0.828, 18.025], [0.022, 7.399, 14.776], [0.159, 9.351, 15.106], [3.104, 0.648, 17.235], [4.076, 7.035, 14.481]]}, "structure_after_r2SCAN": {"cell_angstrom": [10.5, 10.5, 30.0], "elements": "Si O Si O O Si Si O Si O O O O Si O Si O O O O Si O Si O O Si Si Si O O O O Si O O Si O O O Si O O O Si O Si O O O O O O O Si Si O O O O O O O Si Si Si O Si O O Si O O Hf Hf Hf Hf Hf O O O Hf Hf O Hf Hf O O O O O O Hf O O O O O O Hf Hf O Hf O O O O O O Hf O O O Hf O Hf O Hf Hf O O O O O Hf O Hf O O O O O Hf Hf O Hf Hf O O O O O O O O O Nb O O O Nb O O O O O O Nb O O Sn O Sn Nb O Sn O Sn O O O", "tags": "11110010100100000000010111100001010100101010001010110011000111111111001122212222211122112112121211111212111212122212112122121212122112212111212211111111111111111111111111", "positions_angstrom": [[7.131, 4.764, 9.369], [2.945, 1.517, 12.446], [3.127, 0.946, 10.938], [10.119, 0.959, 12.373], [0.617, 8.298, 5.991], [5.634, 7.336, 8.671], [6.915, 0.648, 15.222], [6.863, 6.361, 9.121], [7.82, 7.994, 12.755], [8.092, 10.269, 8.067], [0.619, 5.64, 6.126], [4.871, 7.949, 9.932], [3.835, 1.949, 5.5], [0.667, 4.243, 6.956], [4.625, 6.351, 7.845], [8.202, 0.136, 6.472], [4.425, 3.103, 7.742], [7.179, 9.641, 5.661], [0.771, 4.534, 8.555], [8.822, 2.155, 8.701], [4.677, 1.736, 8.58], [6.085, 4.151, 10.48], [8.435, 2.931, 7.334], [10.246, 9.547, 10.489], [7.325, 4.712, 12.949], [3.737, 6.347, 13.022], [1.164, 5.994, 12.155], [1.352, 7.004, 6.587], [7.817, 1.752, 6.35], [5.42, 7.312, 5.499], [9.778, 3.491, 6.634], [1.726, 0.674, 10.192], [3.579, 0.453, 6.143], [6.52, 6.329, 18.22], [2.006, 3.444, 6.524], [3.648, 8.547, 10.778], [9.753, 10.49, 5.992], [1.272, 7.04, 8.22], [3.451, 7.647, 12.081], [5.799, 8.831, 6.065], [4.129, 5.281, 16.656], [2.869, 7.014, 6.038], [5.24, 2.934, 12.747], [7.788, 0.97, 9.115], [6.238, 1.427, 8.904], [0.658, 9.84, 6.488], [8.489, 4.621, 10.233], [2.009, 0.063, 5.934], [9.972, 6.592, 9.878], [0.725, 9.852, 8.097], [8.075, 0.543, 10.636], [8.651, 9.4, 12.605], [3.978, 0.544, 7.721], [3.627, 3.347, 6.346], [9.109, 5.86, 11.042], [2.237, 8.654, 9.976], [5.976, 8.555, 7.658], [4.214, 4.76, 5.747], [7.401, 4.099, 7.857], [8.076, 7.022, 11.493], [9.565, 5.866, 19.024], [4.003, 10.087, 11.155], [5.956, 4.284, 12.145], [0.845, 5.972, 9.32], [9.282, 10.375, 11.472], [0.768, 7.429, 12.821], [1.109, 9.772, 9.652], [4.904, 5.494, 12.36], [4.566, 9.791, 5.582], [4.319, 6.324, 6.242], [3.964, 1.947, 10.01], [1.777, 5.878, 10.642], [7.019, 4.228, 22.713], [9.606, 2.475, 23.812], [4.356, 9.478, 23.804], [0.275, 2.222, 20.096], [9.608, 9.475, 23.809], [8.46, 0.729, 24.237], [5.61, 5.976, 22.229], [2.888, 5.977, 22.424], [1.772, 4.228, 22.716], [7.658, 5.397, 14.871], [9.534, 3.226, 18.594], [8.042, 10.045, 19.392], [9.606, 5.974, 23.811], [5.65, 4.231, 24.188], [7.251, 7.37, 20.61], [1.111, 9.395, 17.79], [0.4, 7.73, 24.178], [4.102, 8.566, 16.769], [7.012, 0.913, 20.517], [1.773, 7.729, 22.708], [1.111, 7.64, 20.584], [8.458, 4.228, 24.24], [8.518, 4.033, 16.266], [0.399, 4.224, 24.186], [3.312, 3.216, 17.844], [3.092, 9.275, 19.496], [9.602, 6.871, 20.591], [10.197, 4.886, 17.414], [1.593, 5.606, 17.912], [7.022, 7.723, 22.71], [2.366, 5.43, 13.097], [2.885, 2.48, 22.428], [3.824, 10.127, 14.411], [1.639, 0.8, 20.608], [6.072, 4.395, 15.224], [0.361, 2.47, 22.23], [2.868, 4.642, 19.267], [8.14, 5.974, 22.418], [1.473, 3.998, 20.481], [5.607, 2.486, 22.228], [7.023, 0.728, 22.71], [2.885, 9.479, 22.416], [0.884, 9.518, 19.841], [5.649, 0.73, 24.177], [2.014, 9.577, 16.103], [5.042, 3.521, 16.567], [8.459, 7.721, 24.237], [6.996, 4.302, 20.606], [8.135, 2.48, 22.423], [3.209, 7.732, 24.235], [6.303, 3.267, 18.229], [4.356, 2.48, 23.814], [6.348, 1.81, 16.191], [1.77, 0.728, 22.71], [8.373, 8.438, 17.614], [3.209, 0.726, 24.236], [6.125, 0.741, 13.804], [0.358, 9.479, 22.224], [5.65, 7.728, 24.181], [3.125, 6.762, 17.153], [5.828, 2.577, 20.154], [3.209, 4.231, 24.245], [4.358, 5.979, 23.814], [5.852, 5.919, 20.072], [5.608, 9.474, 22.221], [8.486, 1.065, 15.074], [3.901, 6.417, 19.133], [1.269, 0.991, 15.332], [0.365, 5.973, 22.231], [9.694, 0.591, 19.978], [0.399, 0.723, 24.184], [8.132, 9.475, 22.428], [6.555, 7.078, 15.593], [4.357, 1.522, 13.73], [6.276, 8.301, 13.017], [8.578, 7.222, 13.971], [3.764, 2.474, 15.233], [6.732, 7.94, 17.32], [10.192, 5.25, 12.132], [6.032, 9.325, 18.602], [1.105, 1.776, 18.25], [0.904, 3.614, 16.254], [6.541, 9.65, 15.755], [9.478, 8.675, 19.849], [4.236, 10.153, 18.487], [1.745, 7.531, 15.772], [4.548, 1.228, 19.366], [10.155, 0.556, 14.263], [9.686, 6.047, 15.818], [8.011, 2.52, 17.433], [1.997, 2.254, 16.783], [4.509, 4.154, 20.243], [5.164, 8.596, 14.652], [8.155, 0.634, 17.785], [0.038, 7.364, 14.653], [0.169, 9.311, 14.94], [3.225, 0.496, 17.047], [4.048, 6.977, 14.468]]}, "run_times": ["melt and quench of 2 cells with the learned potential PET-MAD, 64 runs (170 atoms): 2,131 to 8,545 s each on 4 vCPUs (AMD EPYC, Intel Xeon).", "r²SCAN relaxation, 128 runs (170 atoms): 104 to 881 s each on 16 vCPUs (AMD EPYC, Intel Xeon).", "HSE06 single point, 3 runs (170 atoms): 659 to 1,040 s each on 16 vCPUs (AMD EPYC, Intel Xeon)."]}